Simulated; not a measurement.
{"formula": "InAlO2", "space_group": "R-3m", "property": "electric field gradients and quadrupole couplings", "method": {"name": "r²SCAN", "program": "dft", "known_error": "These runs use's own PAW data, which differ from the ground state's."}, "notes": ["The gradients are for atoms at rest. Vzz is the tensor's principal value of largest size. A coupling is the size of eQVzz/h, for the isotope's tabulated quadrupole moment Q (Stone, IAEA, INDC(NDS)-0833, 2021).", "Spin–orbit coupling is left out, which can move the gradients at and beside In. In our tests it moved some heavy elements' by next to nothing, and Bi's in Bi₂Se₃ by over half."], "caution": "Some of these results are doubtful; see the notes after them.", "values": {"sites": {"In": {"Vzz_1e21_V_per_m2": 11.1, "asymmetry": 0.0, "isotope": "115In", "quadrupole_coupling_size_MHz": 207, "highest_NQR_line_MHz": 34.5}, "Al": {"Vzz_1e21_V_per_m2": 1.26, "asymmetry": 0.0, "Vzz_axis": "along c", "isotope": "27Al", "quadrupole_coupling_size_MHz": 4.47, "highest_NQR_line_MHz": 1.34}, "O": {"Vzz_1e21_V_per_m2": 1.54, "asymmetry": 0.0, "isotope": "17O", "quadrupole_coupling_size_MHz": 0.954, "highest_NQR_line_MHz": 0.286}}}, "structure": {"cell": {"a": 2.897, "c": 19.326}, "sites": [["In", "3a", 0, 0, 0], ["Al", "3b", 0, 0, 0.5], ["O", "6c", 0, 0, 0.117]], "relaxed_in": "r²SCAN", "starting_structure": "a calculated one from the Alexandria database"}, "ground_state": {"method": "r²SCAN", "program": "dft", "energy_above_hull_meV_per_atom": 66, "magnetic_order": "none"}, "notes_on_the_results": {"notes": ["By Löwdin's projections in the DFT code, Al's p orbital along the axis of Vzz holds 0.41 electrons, and the two across it 0.42 each on average. These counts move charge from anions to cations, so they compare only between sites with like neighbours, and to about 0.03 electron. In our tests an imbalance of under 0.2 electron followed the gradient poorly.", "At In and O, a coarser mesh of k-points may change the gradient by up to a quarter, or by 0.04 × 10²¹ V/m² where it is small.", "The remaining notes are on the crystal's structure and ground state.", "The ground state's bands, in r²SCAN, touch or overlap only slightly, and that functional can close a real gap."]}, "run_times": {"this_property": ["r²SCAN single point with electric field gradients (4 atoms, 25,600 k-points): 29 s on 4 vCPUs (Intel Xeon).", "r²SCAN single point with electric field gradients on a coarser k-mesh as a check (4 atoms, 10,584 k-points): 16 s on 4 vCPUs (Intel Xeon).", "r²SCAN single point (4 atoms, 1,024 k-points): 4 s on 4 vCPUs (AMD EPYC).", "Together these used 3.3 vCPU-minutes."]}}